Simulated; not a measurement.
{"formula": "La2Pd3GaAl4", "space_group": "P-4m2", "property": "relaxed structure and formation energy", "method": {"name": "r²SCAN", "program": "dft", "known_error": "On alloys and other crystals with few anions or none in our tests, it missed measured formation enthalpies by 0.05 eV per atom and volumes by 1.5% on average. Its competing phases and elements may have used any of our builds. Put on one zero, their energies agreed within 0.13 meV per atom in nine of ten, but about one magnetic run in fifty ended in another state."}, "notes": ["A learned potential took the relaxation's first steps, and DFT finished it. No distortion of lower symmetry was looked for, except any that an order of spins or orbitals brings, so the crystal may be unstable against one.", "The hull is built from a list of measured and predicted phases of these elements, in the same method. Most of those were relaxed by a learned potential and then loosely by DFT, which in a few left the potential's cell as it was.", "In our tests the cohesive energies of 22 transition metals missed by 0.4 eV per atom on average, and a compound carries its elements' errors in proportion.", "The states at the Fermi level are averaged over about 0.1 eV.", "A label such as Pd1 counts that element's sites, in the structure's order.", "Our list of phases has no other structure of this formula, so none was compared."], "values": {"formation_energy_eV_per_atom": -0.826, "energy_above_hull_meV_per_atom": 47, "cohesive_energy_eV_per_atom": 4.56, "band_gap_eV": 0.0, "states_at_fermi_level_per_eV_per_atom": 0.61, "unenhanced_sommerfeld_coefficient_mJ_per_K2_per_mol_of_atoms": 1.44, "density_g_per_cm3": 6.46, "volume_Å3_per_atom": 19.91, "magnetic_order": "none", "dimensions_of_bonding": 3, "is_polar": false, "nearest_neighbours_Å": {"Pd–Al": 2.5, "Ga–Al": 2.6, "La–Al": 3.31}, "neighbours": {"La": "8 Al (4 at 3.31 and 4 at 3.42 Å), 6 Pd (2 at 3.36 and 4 at 3.38 Å) and 2 Ga at 3.36 Å", "Pd1": "4 Al at 2.60 Å, 4 Ga at 3.10 Å and 4 La at 3.36 Å [distorted cuboctahedron]", "Pd2": "5 Al (1 at 2.50 and 4 at 2.54 Å) and 4 La at 3.38 Å", "Ga": "4 Al at 2.60 Å, 4 Pd at 3.10 Å and 4 La at 3.36 Å [distorted cuboctahedron]", "Al1 and Al2": "4 Pd at 2.54 Å, 4 Al at 3.10 Å and 4 La at 3.42 Å", "Al3": "3 Pd (1 at 2.50 and 2 at 2.60 Å), 2 Ga at 2.60 Å and 4 La at 3.31 Å"}, "lowest_mixture_of_other_formulas": [{"formula": "LaPd2Al3", "space_group": "P6/mmm", "share_of_atoms": 0.8, "formation_energy_eV_per_atom": -0.877, "structure_is_from": "the Materials Project"}, {"formula": "LaGa2", "space_group": "P6/mmm", "share_of_atoms": 0.1, "formation_energy_eV_per_atom": -0.819, "structure_is_from": "the Materials Project"}, {"formula": "LaPdGa", "space_group": "Pnma", "share_of_atoms": 0.1, "formation_energy_eV_per_atom": -0.89, "structure_is_by_analogy": true}], "energy_above_that_mixture_meV_per_atom": 47}, "structure": {"cell": {"a": 4.388, "c": 10.338}, "sites": [["La", "2g", 0, 0.5, 0.2465], ["Pd", "1a", 0, 0, 0], ["Pd", "2g", 0, 0.5, 0.6243], ["Ga", "1b", 0.5, 0.5, 0], ["Al", "1c", 0.5, 0.5, 0.5], ["Al", "1d", 0, 0, 0.5], ["Al", "2g", 0, 0.5, 0.8658]], "relaxed_in": "r²SCAN", "before_relaxation": {"source": "a calculated one from the Alexandria database", "space_group": "P-4m2", "cell": {"a": 4.397, "c": 10.405}, "sites": [["La", "2g", 0, 0.5, 0.2475], ["Pd", "1a", 0, 0, 0], ["Pd", "2g", 0, 0.5, 0.6249], ["Ga", "1b", 0.5, 0.5, 0], ["Al", "1c", 0.5, 0.5, 0.5], ["Al", "1d", 0, 0, 0.5], ["Al", "2g", 0, 0.5, 0.865]]}}, "notes_on_the_results": {"notes": ["The formation energy is relative to double hcp La, fcc Pd (ferromagnetic in r²SCAN, unlike the real metal; the moments lower that metal by about 10 meV per Pd atom), α-Ga and fcc Al.", "No lower state came from starting with parallel or opposed spins."]}, "run_times": {"relaxation_and_ground_state": ["The learned potential PET-MAD, first guess at the structure, which DFT may not use (10 atoms): 16 s on 4 vCPUs (AMD EPYC).", "r²SCAN single point, 8 runs (10 atoms): from 11 s (192 k-points, light settings) to 28 s (192 k-points, spin-polarised, light settings) on 4 vCPUs (AMD EPYC), summing to 2.5 min.", "r²SCAN single point, 4 runs (20 atoms, spin-polarised, light settings): from 15 s (98 k-points) to 21 s (96 k-points) on 16 vCPUs (AMD EPYC), summing to 72 s.", "r²SCAN relaxation (10 atoms, 196 k-points, 5 steps): 10 s on 16 vCPUs (AMD EPYC).", "r²SCAN single point with band energies (10 atoms, 256 k-points, bands at 115 k-points): 10 s on 16 vCPUs (AMD EPYC).", "Together these used 35 vCPU-minutes."]}}